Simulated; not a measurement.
{"formula": "Mn2Si(P2O7)2", "space_group": "C2/c", "property": "band gap and magnetic moments under pressure", "method": {"name": "r²SCAN+U (U = 1.7 eV on Mn), from cells of slightly less and more volume with the shape and atoms relaxed, at 0 K", "program": "dft", "known_error": "In our tests of r²SCAN on nine mostly stiff crystals without moments, the gap's dE/d ln V was on average 1.0 eV from the measured one and its dE/dP 7 meV per GPa, though a soft crystal's error per GPa can be many times that, and those tests say nothing of a magnet's slopes."}, "notes": ["The remaining notes are on the crystal's structure and ground state.", "In our tests on oxides of divalent Mn or Ni, the gap in r²SCAN with a U was mostly too narrow, by up to 1.8 eV.", "r²SCAN+U can choose the wrong magnetic order, or give one to a crystal that really has none."], "structure": {"cell": {"a": 17.14, "b": 5.072, "c": 12.411, "beta": 103.35}, "sites": [["Mn", "8f", 0.2461, 0.1544, 0.1313], ["Si", "4e", 0, 0.8511, 0.25], ["P", "8f", 0.1218, 0.3583, 0.6324], ["P", "8f", 0.1338, 0.169, 0.4147], ["O", "8f", 0.0433, 0.3363, 0.6765], ["O", "8f", 0.0636, 0.037, 0.3296], ["O", "8f", 0.0914, 0.2156, 0.5153], ["O", "8f", 0.1393, 0.3591, 0.1177], ["O", "8f", 0.153, 0.426, 0.3697], ["O", "8f", 0.1891, 0.1942, 0.7014], ["O", "8f", 0.2015, 0.0238, 0.9529]], "relaxed_in": "r²SCAN+U (U = 1.7 eV on Mn)", "starting_structure": "a measured one from the Crystallography Open Database"}, "values": {"gap_slope_with_pressure_meV_per_GPa": -21.0, "gap_slope_with_log_volume_eV": 1.21, "least_direct_gap_slope_with_log_volume_eV": 1.63, "log_moment_slope_with_log_volume": 0.01, "hydrostatic_bulk_modulus_GPa": 57.6}, "ground_state": {"method": "r²SCAN+U", "program": "dft", "energy_above_hull_meV_per_atom": 0, "band_gap_eV": 4.4, "magnetic_order": "antiferromagnetic"}, "notes_on_the_results": {"notes": ["With 2% less and more volume (steps of 0.02 in ln V), and the shape and atoms relaxed, in the same magnetic order, the pressure changes by +1.17 and −1.14 GPa, which is a bulk modulus of 57.6 GPa. Each 1% of volume changes a by 0.23%, b by 0.50% and c by 0.22%, and the angles too.", "The r²SCAN+U gap changes by −20 meV when squeezed and by +28 meV when stretched, so dE/d ln V is 1.21 eV and dE/dP is −21.0 meV per GPa.", "The least direct gap changes by −29 meV when squeezed and by +36 meV when stretched, so its dE/d ln V is 1.63 eV and its dE/dP is −28.3 meV per GPa.", "The integral of the spin density's size, which is 0.47 μB per atom, changes by −0.03% when squeezed and by +0.02% when stretched, so d ln m/d ln V is 0.01."]}, "run_times": {"this_property": ["r²SCAN+U relaxation in a fixed cell, 7 runs (42 atoms, 96 k-points, spin-polarised): from 2.1 min (4 steps) to 4.7 min (7 steps) on 16 vCPUs (AMD EPYC), summing to 24 min.", "r²SCAN+U single point with band energies, 3 runs (42 atoms, 96 k-points, spin-polarised): from 72 s to 78 s (both of those: bands at 40 k-points) on 16 vCPUs (AMD EPYC), summing to 3.8 min.", "Together these used 7.5 vCPU-hours."]}}